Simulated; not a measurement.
{"formula": "Co(PF6)2", "space_group": "P-1", "property": "magnetic ordering temperature, exchange couplings and magnons", "method": {"name": "r²SCAN+U+rVV10 (U = 2.3 eV on Co) fit to collinear orders' energies, with a classical Monte Carlo", "program": "The DFT code and UppASD 6.0.2", "known_error": "On oxides and fluorides with a U it was mostly too low, and came within a quarter of the measured ordering temperature for 7 of 9 in our first test but only 1 of 11 in a second, where it gave 0.1 to 2 times the measured one, and it was far too high for a ferromagnetic iodide."}, "notes": ["These values belong to the calculated collinear order, which may well not be the real one, and another order would have others.", "The couplings are from the energies of collinear orders, with the relaxed crystal held. 14 runs were made, in cells of up to 30 atoms. The k-meshes have 30 to 40 points.", "The magnons are from linear spin-wave theory without anisotropy.", "The Curie–Weiss temperature is much rougher than an ordering temperature, and can have the wrong sign where couplings compete.", "A coupling's neighbours are the number of such pairs that an atom of its first site has, on average.", "With the same couplings, quantum spins S would have mean-field and Curie–Weiss temperatures (S + 1)/S times as large as these classical ones.", "With a U the couplings and magnons may still be too strong. Classical spins order too low, which can hide that in the temperature.", "The remaining notes are on the crystal's structure and ground state.", "In our tests on five chlorides and bromides, the gap in r²SCAN with a U was up to 1.5 eV too narrow. We have tested no fluoride, whose gap may be several eV too narrow.", "r²SCAN+U+rVV10 can choose the wrong magnetic order, or give one to a crystal that really has none."], "caution": "Some of these results are doubtful; see the notes after them.", "values": {"neel_temperature_K": 0.85, "mean_field_temperature_K": 1.9, "curie_weiss_temperature_K": -1.6, "model_keeps_the_order": true, "magnon_bandwidth_meV": 0.36, "fastest_magnon_speed_km_per_s": 0.2, "slowest_magnon_speed_km_per_s": 0.01, "mean_spins_with_what_they_induce_μB": {"Co": 3.0}, "chief_couplings": [{"pair": "Co–Co", "distance_Å": 4.73, "neighbours": 2, "spins": "parallel", "J_meV": 0.02}, {"pair": "Co–Co", "distance_Å": 5.05, "neighbours": 2, "spins": "opposed", "J_meV": -0.12}, {"pair": "Co–Co", "distance_Å": 5.05, "neighbours": 2, "spins": "opposed", "J_meV": -0.1}, {"pair": "Co–Co", "distance_Å": 8.15, "neighbours": 2, "spins": "opposed", "J_meV": 0.0}, {"pair": "Co–Co", "distance_Å": 8.36, "neighbours": 2, "spins": "parallel", "J_meV": 0.0}]}, "structure": {"cell": {"a": 4.726, "b": 5.056, "c": 8.152, "alpha": 74.55, "beta": 90.04, "gamma": 62.06}, "sites": [["Co", "1a", 0, 0, 0], ["P", "2i", 0.2572, 0.5054, 0.7397], ["F", "2i", 0.0053, 0.2832, 0.421], ["F", "2i", 0.0101, 0.7138, 0.8609], ["F", "2i", 0.083, 0.2781, 0.7941], ["F", "2i", 0.4234, 0.7155, 0.7155], ["F", "2i", 0.491, 0.7263, 0.0701], ["F", "2i", 0.501, 0.7253, 0.3517]], "relaxed_in": "r²SCAN+U+rVV10 (U = 2.3 eV on Co)", "starting_structure": "a guess, made by putting other elements into a known structure and scaling its cell"}, "ground_state": {"method": "r²SCAN+U+rVV10", "program": "dft", "energy_above_hull_meV_per_atom": 16, "magnetic_order": "antiferromagnetic", "kind_of_order_is_decided_in_this_method": false}, "notes_on_the_results": {"notes": ["They are fitted to E = −Σ J e·e over pairs of unit vectors, so a positive J favours parallel spins. There are 6 couplings, out to 8.4 Å, which take in those of longer bonds. Of the couplings, 1 is too small to tell from none, and taken as none. The fit has no separate term for 2 bonds within that reach, the shortest at 8.37 Å, so their couplings are either missing or taken in by others. The fit misses the energies by 0.00 meV per spin, where those energies span 0.45 meV per spin.", "All of one atom's couplings add up to: Co +0.49 meV. In such a sum each counts as positive where it favours this order. In the model, parallel spins lie 0.45 meV per spin above this order, with the structure held.", "In the model this order is stable against every small turn, so no spiral, canting or other order lies lower.", "In one direction its order has next to no stiffness, since its layers or chains are hardly coupled or since couplings cancel, and a lone layer or chain of such spins never quite orders. So the Monte Carlo's figure is only an estimate: the temperature at which the order spreads across the finite sample that was simulated, or across one of its layers. Whether and where the real crystal orders would depend on its anisotropy and on quantum fluctuations, which are left out.", "The remaining notes are on the crystal's structure and ground state.", "The magnetic order is undecided, since the lowest states are too close to rank with confidence."]}, "run_times": {"this_property": ["r²SCAN+U+rVV10 single point, 14 runs (30 atoms, spin-polarised): from 9 s (36 k-points) to 19 s (40 k-points) on 16 vCPUs (AMD EPYC), summing to 3.2 min.", "UppASD, classical Heisenberg Monte Carlo temperature scan with the model's ground state and spin waves (2 spins and 10 couplings per cell, supercells of some thousands of spins): 35 s on 16 vCPUs (AMD EPYC).", "Together these used 60 vCPU-minutes."]}}